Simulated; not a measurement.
{"formula": "FePt3Cu2", "space_group": "Cmmm", "property": "Bader charges", "method": {"name": "r²SCAN, with Bader's analysis of the density", "program": "our DFT code", "known_error": "In our tests on over 100 crystals, our DFT code's and VASP's mean charges of an element differed by 0.01 e in the median, and by about 0.3 e at most, in perchlorates, where our DFT code's match a calculation with all the electrons."}, "notes": ["A Bader charge is not an oxidation state: in a salt it's usually smaller, and in an alloy it also counts how the atoms share the space.", "Our own script averages the atoms' charges, and gives any maximum of the density on a bond between two like atoms of a non-metal or metalloid to those atoms.", "Electrons between the atoms, as in an electride, count as an atom's unless the density has a maximum there.", "The values leave out spin–orbit coupling.", "The remaining notes are on the crystal's structure and ground state.", "r²SCAN puts the magnetic metals Cr, Fe and Co too low in energy beside many of their compounds, so one that has been made can seem unstable, most of all where that element is among its competing phases.", "r²SCAN can give a metal moments that are too large, or that the real one lacks, and can choose the wrong order."], "values": {"mean_charges_e": {"Fe": 0.95, "Pt": -0.56, "Cu": 0.36}, "mean_basin_volumes_Å3": {"Fe": 9.4, "Pt": 17.3, "Cu": 10.2}}, "structure": {"cell": {"a": 3.925, "b": 11.812, "c": 7.058}, "sites": [["Fe", "4i", 0, 0.1619, 0], ["Pt", "4k", 0, 0, 0.2523], ["Pt", "8n", 0, 0.3327, 0.2451], ["Cu", "2b", 0.5, 0, 0], ["Cu", "2c", 0.5, 0, 0.5], ["Cu", "4j", 0, 0.1685, 0.5]], "relaxed_in": "r²SCAN", "starting_structure": "a calculated one from the Alexandria database"}, "ground_state": {"method": "r²SCAN", "program": "our DFT code", "energy_above_hull_meV_per_atom": 14, "magnetic_order": "antiferromagnetic"}, "run_times": {"this_property": ["Our DFT code, r²SCAN single point with Bader charges (24 atoms, 270 k-points, spin-polarised): 75 s on 16 vCPUs (AMD EPYC)."]}}